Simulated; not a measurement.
{"film": "amorphous Ga–Zn oxide (Ga:Zn = 2:1)", "defect": "one added H", "series": "Added H atoms in amorphous Ga–Zn oxide (Ga:Zn = 2:1), from site to site", "method": "Plane-wave PAW DFT in our DFT code, at the one k-point (¼, ¼, ¼) and at the film's own fixed lattice. r²SCAN found the structures, with the middle of a smooth cutoff at 330 eV in the searches and then at 540 eV. HSE06, DD-PBE0 and HISS are single points at those structures, at 510 eV. DD-PBE0 has 1/ε∞ = 0.313 of exact exchange, by the film's calculated ε∞, and HISS is a double range-separated hybrid. An even number of electrons was relaxed without spin, and then tested for a lower magnetic state in r²SCAN, but in the hybrids only at saddles with a narrow gap. \"HSE06, relaxed\" is no single point, but has each structure converged again in HSE06. At each charge DFT relaxed starting structures about the site, and for a full shell that stayed there a learned potential proposed more. The lowest form at the site was taken, which needn't be the lowest in the cell. Where hops were searched, it then settled, step by step, into any lower minimum that it reaches with its electrons kept, either over less than 0.2 eV or, if that minimum is no hop away, by a way no higher than its lowest hop. Values are for the settled form unless they say otherwise. H was searched throughout one sphere, of radius 3.5 Å about an O, so its forms lie at different places. At +1 it's a hydroxyl. At −1 it was searched as H⁻ on metal, and separately as a hydroxyl beside two electrons that metals trap within 4.2 Å of the H, and a level takes the lower of those in each method unless it says otherwise. That second search mostly began by drawing two metals together as the O between them made way. It had no learned potential, hops or settling, so how fast its form arises is unknown, and charge 0 wasn't started from it. A formation energy has the Fermi level at the conduction edge, counts O from ½O₂ and H from ½H₂ at rest, and has Kumagai and Oba's correction for a charge's images. A level (q/q′) is the Fermi level at which those charges tie. Levels are counted from the same method's conduction edge in the perfect cell, with its atoms at rest, so a negative one is in the gap and a positive one in the band. That edge is at Γ, from a 2×2×2 mesh. Electrons that spread over more than a quarter of the atoms are the band's, and give no value. Atoms' shares and charges, lengths and harmonic wavenumbers are r²SCAN's. A free energy adds the ideal gas and three modes for each atom that comes or goes, and no other change in the film's vibrations or edges. To see whether the glass itself had relaxed, each full shell's form was undone, with any missing O put back in the best of up to 25 holes. A form one hop away wasn't, and may include such a gain. It's the end of one of the lowest few hops, and others may end lower. In, Ga and Zn count as bonded to O within 2.65, 2.35 and 2.5 Å, and to H within 2.45, 2.2 and 2.25. A bond to O is broken or made if it passes that by 0.15 Å on both sides. Coordinates are in Å from the O, the vacant site, the H or the middle of two H.", "film's_making": "The film is modelled by 8 cubic, periodic and stoichiometric cells of 168 atoms, with no surface and no hydrogen of their own. A learned potential cooled each from a melt, at 10 K/ps from 1,900 to 700 K, at no pressure. r²SCAN relaxed the cells to zero pressure, though a cube keeps a shear stress of about 1 GPa, and aged them: it put a vacancy (neutral, and +2) or a proton at each O, or a hydride beside each metal atom, relaxed, undid that and relaxed again, and kept any form that was over 0.04 eV lower with no O–O or metal–metal bond. A wider search can still find lower ones. A sputtered or ALD film isn't made so, and its structure may differ.", "known_errors": "At 34 sites r²SCAN's search was repeated with twice the effort and another seed. Of their 60 forms, 49 kept their energy within 0.05 eV. Seven came out lower, by up to 0.4 eV (about 30% of r²SCAN's gap), and four higher, by up to 0.75. Forms in five compositions were relaxed again in cells eight times as large, in r²SCAN at the lower cutoff and with no new search. Some bare vacancies then gave their electrons to the band, and fell by 0.4 to 1.5 eV (30% of r²SCAN's gap or more), so the small cell can hold forms that a film wouldn't. They were all three neutral ones whose filled level lay within 0.3 eV of the conduction edge, three of 13 from there to 0.7, and seven of nine at +1 within 0.6, but none of 13 deeper forms. With electrons kept at the defect, 39 levels moved by 0.05 eV (root mean square; 4% of that gap), and 81 formation energies by 0.06, but 20 others, in which more than five atoms move over 0.5 Å, by 0.18 (15%). At the same structures, 16 r²SCAN levels differed in VASP by 0.04 eV, and 40 formation energies by 0.07 (root mean squares; 3 and 5% of the gap). From each method's conduction edge, 29 levels lay on average 0.57 eV higher in r²SCAN than in the RPA with G₀W₀'s edge, and 0.40 higher in HSE06 (19 and 14% of G₀W₀'s gap). DD-PBE0's and HISS's differed from the RPA's by 2 and 5% of it (root mean squares), though their gaps are 17% wider. Those tests were made before the hydroxyl was searched at −1. With about twice the starts its energy stayed within 0.05 eV at 17 of 24 sites, fell at six, by up to 0.3 eV (about 25% of r²SCAN's gap), and rose at one, by 0.4. A site then also starts from the whole cell's other minima, which lowered about one in eight, by a median of 0.3 eV and up to 1.2. Others may be missed by as much. In cells eight times as large, 20 forms with two electrons trapped beside one H were relaxed again too. Five of the nine whose filled level lay over r²SCAN's conduction edge or within 0.3 eV of it gave them to the band, but none of 11 deeper ones. With their electrons kept, their levels moved by 0.05 eV (root mean square; 3% of r²SCAN's gap). With the hydroxyl, 13 r²SCAN levels differed in VASP by 0.02 eV (2% of the gap), and 11 lay on average 0.57 eV over the RPA's, HSE06's 0.36 over, DD-PBE0's 0.04 under and HISS's 0.06 over (19, 12, 1 and 2% of G₀W₀'s gap). The correction for images puts its whole charge at the H, which by a model of two point charges lowers its level by about 0.02 eV.", "lab_check": "We found no measured thermodynamic level or formation energy of this defect in an amorphous film, so those and their trends with composition are unchecked. r²SCAN and HSE06 make H a shallow donor in crystalline ZnO, In₂O₃ and β-Ga₂O₃, as H or muonium is observed to be, while DD-PBE0 and HISS put its (+1/−1) level 0.3 eV under β-Ga₂O₃'s conduction edge. In dense amorphous InGaZnO₄ each method makes the lowest H⁺ stabler than the lowest H⁻ up to the conduction edge, in all eight cells, and in HSE06 no neutral atom was stable at any of 58 sites, as measured carriers and muons imply. A hydroxyl beside two trapped electrons, which was searched after that check, is stabler than the cell's lowest H⁺ at the edge in one of them in DD-PBE0 and HISS, and in none in r²SCAN or HSE06. With no bar set, H⁻'s filled level there (at the 50 or so sites where it stood out from the valence band) was on average 27% shallower in HSE06 than a measured state that grows with H but may be OH's, and 3 to 6% deeper in HISS and DD-PBE0. Five of hydrogen's harmonic wavenumbers in crystalline ZnO and In₂O₃ were 5.3% from measured ones in r²SCAN (root mean square, with the stretches' anharmonicity taken out), which just misses our bar of 5%. HSE06's gap of amorphous InGaZnO₄ is 21% under measured ones, and DD-PBE0's and HISS's are 8 to 9% over.", "cell": {"atoms": "Ga48 Zn24 O96", "side_Å": 12.77, "film's_density_g/cm³": 5.08}, "site": "cell 2, site 126, an O that was chosen at random, apart from its cell's others", "cell's_gap_eV": {"r²SCAN": 1.55, "HSE06": 2.74, "DD-PBE0": 4.08, "HISS": 3.7, "HSE06, relaxed": 2.79}, "calculated_static_permittivity_in_the_correction": 10.4, "charges": [{"charge": "+1", "starting_structures": "58, of which 14 went to another place or bonding", "hydrogen_is": "a hydroxyl", "hydrogen": [{"nearest_O_Å": 1.017, "next_O_Å": 1.59, "between_those_O_Å": 2.58, "nearest_O's_metals": "Zn at 1.91 Å (4 O), Zn at 1.95 Å (4 O), Zn at 2.07 Å (4 O)", "Bader_charge_e": 0.63}], "from_the_chosen_site_Å": 2.47, "film's_change": {"furthest_move": "O by 0.37 Å"}, "atoms_within_3.5_Å_xyz": "H 0.00 0.00 0.00; O 0.41 -0.61 -0.70; O -0.17 1.18 1.05; Zn 1.07 0.82 -1.79; Zn 2.20 -0.98 0.28; O 0.40 -1.36 2.05; Zn -0.77 -2.01 -1.36; Ga -0.44 0.28 2.62; O -0.20 2.41 -1.29; O 2.60 0.88 -0.38; Zn 1.59 2.26 0.83; Ga -1.38 2.52 0.32; O -2.51 -1.23 -1.51; O -2.59 1.80 -0.99; Ga -0.27 -3.01 1.58", "H's_wavenumbers_cm⁻¹": [2752, 1213, 1117], "formation_energy_eV": {"r²SCAN": -0.74, "HSE06": -0.5, "DD-PBE0": 0.04, "HISS": -0.11, "HSE06, relaxed": -0.48}, "of_which_the_images'_correction_in_r²SCAN_eV": 0.16, "to_add_for_a_free_energy_eV": {"for its H, against 0.05 bar of H₂": {"250 °C": 0.56}}}, {"charge": "0", "searched_without": "any start from the hydroxyl beside trapped electrons, which with one electron may be a form too, and the lowest", "starting_structures": "2, of which 1 gave electrons to the conduction band", "hydrogen_is": "H on metal", "hydrogen": [{"nearest_O_Å": 2.458, "its_metals": "Zn at 1.74 Å (4 O), Zn at 1.79 Å (3 O), Zn at 2.07 Å (4 O)", "Bader_charge_e": -0.32}], "from_the_chosen_site_Å": 2.92, "film's_change": {"furthest_move": "O by 2.35 Å", "move_over_0.5_Å": "2 O and 2 Zn", "bonds_broken": "2 Zn–O", "bonds_made": "1 Ga–O and 2 Zn–O"}, "formation_energy_eV": {"r²SCAN": 1.64, "HSE06": 2.23, "DD-PBE0": 2.45, "HISS": 2.74, "HSE06, relaxed": 2.12}}, {"charge": "−1", "searched_as": "H⁻ on metal", "starting_structures": "45, of which 7 went to another place or bonding and 6 gave electrons to the conduction band", "hydrogen_is": "H on metal", "hydrogen": [{"nearest_O_Å": 2.604, "its_metals": "Zn at 1.72 Å (3 O), Zn at 1.81 Å (4 O), Zn at 1.92 Å (4 O)", "Bader_charge_e": -0.46}], "from_the_chosen_site_Å": 2.71, "film's_change": {"furthest_move": "O by 2.36 Å", "move_over_0.5_Å": "2 O and 3 Zn", "bonds_broken": "2 Zn–O", "bonds_made": "1 Ga–O and 3 Zn–O"}, "atoms_within_3.5_Å_xyz": "H 0.00 0.00 0.00; Zn -0.95 -0.82 -1.17; Zn 1.49 -0.22 1.00; Zn 0.55 1.44 -1.14; O 2.05 1.58 0.29; O -0.03 -0.53 2.59; O -0.06 0.36 -2.64; O -0.57 2.08 1.75; O 2.38 -1.67 -0.16; O 0.00 -2.44 -1.63; O -2.87 -0.34 -0.93; Ga -0.72 -2.18 2.11; O -1.52 -2.72 0.58; O -0.61 3.09 -0.70; Ga 1.84 -2.41 -1.74", "H's_wavenumbers_cm⁻¹": [1438, 897, 737], "highest_filled_Kohn–Sham_level_with_over_8%_on_H,_where_near_or_over_the_valence_edge_eV": {"r²SCAN": -1.41, "HSE06": -2.51, "DD-PBE0": -3.81, "HISS": -3.34, "HSE06, relaxed": -2.55}, "formation_energy_eV": {"r²SCAN": 0.17, "HSE06": 0.07, "DD-PBE0": -0.4, "HISS": -0.01, "HSE06, relaxed": 0.04}, "of_which_the_images'_correction_in_r²SCAN_eV": 0.08, "to_add_for_a_free_energy_eV": {"for its H, against 0.05 bar of H₂": {"100 °C": 0.31}}}, {"charge": "−1", "searched_as": "a hydroxyl beside two trapped electrons", "starting_structures": "84, of which 5 gave electrons to the conduction band and 28 went to another place or bonding", "hydrogen_is": "a hydroxyl", "hydrogen": [{"nearest_O_Å": 0.995, "next_O_Å": 1.71, "between_those_O_Å": 2.67, "nearest_O's_metals": "Zn at 1.95 Å (4 O), Zn at 2.04 Å (2 O), Zn at 2.08 Å (5 O)", "Bader_charge_e": 0.63}], "trapped_electrons": {"of_the_highest_filled_level": "Zn with 2 O has 29% (and gains 0.66 e), Zn with 3 O has 21% (and gains 0.39 e)", "closest_of_those_metals": "Zn–Zn at 2.33 Å, against 3.95 in the perfect film"}, "from_the_chosen_site_Å": 2.88, "film's_change": {"furthest_move": "Zn by 1.02 Å", "move_over_0.5_Å": "3 Zn, 5 O and 1 Ga", "bonds_broken": "1 Ga–O and 4 Zn–O", "bonds_made": "3 Ga–O and 2 Zn–O"}, "atoms_within_3.5_Å_xyz": "H 0.00 0.00 0.00; O 0.41 -0.69 -0.59; O -0.26 1.08 1.30; Zn 2.01 -1.17 0.65; Zn -0.77 -2.18 -1.04; Zn 1.14 0.02 -2.35; O 0.33 -1.58 2.14; Zn 1.57 1.95 1.25; Ga -0.50 0.05 2.78; Ga -1.50 2.43 0.64; O 2.84 0.57 0.69; O -0.48 2.80 -0.93; O -2.61 1.49 -0.65; O -2.59 -1.56 -1.21; O 2.26 1.54 -1.87", "H's_wavenumbers_cm⁻¹": [3133, 1068, 1010], "trapped_electrons'_Kohn–Sham_level_eV": {"r²SCAN": -0.34, "HSE06": -0.94, "DD-PBE0": -2.04, "HISS": -1.39, "HSE06, relaxed": -0.97}, "formation_energy_eV": {"r²SCAN": -0.4, "HSE06": -0.61, "DD-PBE0": -1.11, "HISS": -0.82, "HSE06, relaxed": -0.64}, "of_which_the_images'_correction_in_r²SCAN_eV": 0.08, "relaxed_at_+1,_in_r²SCAN_at_the_lower_cutoff": {"over_the_form_given_at_+1_eV": 0.36, "film's_furthest_atom_from_its_first_place_Å": 0.78}}], "level_(+1/−1)_from_the_conduction_edge_eV": {"r²SCAN": 0.17, "HSE06": -0.05, "DD-PBE0": -0.57, "HISS": -0.35, "HSE06, relaxed": -0.08}, "that_level_with_each_form_at_−1_eV": {"searched as H⁻ on metal": {"r²SCAN": 0.46, "HSE06": 0.28, "DD-PBE0": -0.22, "HISS": 0.05, "HSE06, relaxed": 0.26}, "searched as a hydroxyl beside two trapped electrons": {"r²SCAN": 0.17, "HSE06": -0.05, "DD-PBE0": -0.57, "HISS": -0.35, "HSE06, relaxed": -0.08}}, "stable_charge_at_the_conduction_edge,_before_any_hop": {"r²SCAN": "+1", "HSE06": "−1", "DD-PBE0": "−1", "HISS": "−1", "HSE06, relaxed": "−1"}, "those_methods_agree_on_it": false, "repeats": [{"method": "r²SCAN in VASP 6.6.1, with its usual PAW potentials (In_d, Ga_d, Zn, O and H), at 600 eV and at the same k-point and structures. Where a filled level lies within 0.5 eV of the conduction edge, the lower of a singlet and a triplet is taken. A charged cell's PBEsol start warns of BRMIX, as it begins from neutral atoms. The gases, the alignment, the gap and the edge are VASP's own, the last two from a run at Γ alone.", "cell's_gap_eV": 1.5, "formation_energy_by_charge,_with_the_first_form_at_−1_eV": {"+1": -0.79, "−1": 0.02}, "level_(+1/−1)_with_the_first_form_at_−1,_from_the_conduction_edge_eV": 0.4}], "notes": ["In the first form at −1, the film doesn't go back once the defect is undone, but in r²SCAN stays 0.11 eV over where it began.", "In the second form at −1, the film doesn't go back once the defect is undone, but in r²SCAN stays 0.08 eV over where it began."], "note_on_the_runs": "A run of rough relaxations has up to four, with the time of all and the steps of the longest.", "run_times": ["rough r²SCAN relaxations of a search, in our DFT code, 56 runs (168 to 169 atoms): 57 to 1,952 s each on 4 vCPUs (AMD EPYC, Intel Xeon).", "relaxations with a learned potential, and not DFT, 2 runs (169 atoms): 5 s each on one shared H100.", "r²SCAN relaxation and single point, in our DFT code, 7 runs (168 to 169 atoms): 152 to 1,286 s each on 8 vCPUs (AMD EPYC, Intel Xeon).", "single points in HSE06, DD-PBE0, HISS, with the search for lower states, in our DFT code, 4 runs (169 atoms): 47 to 118 s each on one H100.", "HSE06 relaxation and single point, in our DFT code, 4 runs (169 atoms): 21 to 58 s each on one H100.", "r²SCAN force constants by finite differences, in our DFT code, 3 runs (169 atoms): 256 to 645 s each on 8 vCPUs (AMD EPYC).", "the molecule H₂ in each method, in our DFT code (2 atoms): 56 s on one H200.", "single points in HSE06, DD-PBE0, HISS, with the search for lower states, in our DFT code (168 atoms): 1,977 s on 16 vCPUs (Intel Xeon).", "HSE06 relaxation and single point, in our DFT code (168 atoms): 327 s on 16 vCPUs (AMD EPYC).", "single points in r²SCAN, HSE06, DD-PBE0, HISS, with the search for lower states, in our DFT code (168 atoms): 2,506 s on 32 vCPUs (AMD EPYC).", "single points in HSE06, with the search for lower states, in our DFT code (168 atoms): 42 s on one H100."]}